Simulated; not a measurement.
{"material": "amorphous Y₀.₉Ca₀.₁O₁.₄₅ on GaN", "family": "amorphous insulators on GaN and silicon carbide", "design": {"channel": "GaN", "host": "Y", "guest": "Ca", "share": 0.1, "nitrogen": 0}, "what": "one cell of amorphous Y₀.₉Ca₀.₁O₁.₄₅", "formula": "Ca4Y36O58", "method": "Quenched from the melt with the learned potential PET-MAD, which also gave the vibrations, and relaxed with its cell in r²SCAN (our DFT code). The gap with vibrations is from one snapshot, so its difference from the gap at rest is noisy. A gap is at Γ. It passes over one filled level for every 20 anions, and up to as many empty ones that are spread over fewer than ten atoms. The optical permittivity is from r²SCAN in VASP.", "check_against_measurements": {"summary": "Barriers for holes were compared with 18 photoemission values from three groups, mostly of simple oxides on GaN. A change of insulator within one group's values was 0.63 eV off, against 1.03 eV for predicting no change, but among the metal oxides alone it was hardly better than predicting no change. Barriers for electrons failed the same check (1.6 eV off, no better than no change), and oxynitrides, the interface's own dipole and the other properties are unchecked.", "properties": {"barrier for holes": {"bar": "missed, with an error in a change of 0.63 eV, where 0.5 was allowed and predicting no change gives 1.03", "least_change_taken_as_resolved": "0.65 eV"}}, "failed": {"barrier for electrons": "an error in a change of 1.63 eV, against a bar of 0.50 and 1.60 for predicting no change"}}, "known_limit": "Against 12 measured cases on GaN and SiC, ten of this method's conduction edges were within about 0.8 eV, as often high as low. MgO's was about 3 eV too low, and that of an oxide of Al and Ti 1.5 eV too high. So a change in the barrier for electrons between insulators was no better than predicting none.", "caveats": ["By our own rule, a cell is partly crystallised if its cations' strongest Bragg peak is over half a perfect crystal's. Glassy ones have 0.15 to 0.4 of it, and some lie between.", "The hybrid's gaps of these glasses can miss those of real films by about 2 eV either way. Silica's is 9.9 eV against a measured 8.9 (Afanas'ev and Stesmans, 2000), and MgO's barriers on GaN are 2.3 eV for holes and 0.1 for electrons, against a measured 1.2 and 2.8 (Supardan and colleagues, 2019)."], "quench_ps": 14.1, "partly_crystallised": false, "density_g_cm3": 4.671, "optical_permittivity_zz": 3.686, "gap_ev": {"r2scan": 4.046, "hse06": 5.031, "dielectric_dependent_pbe0": 5.957, "dielectric_dependent_pbe0_with_vibrations": 5.676}, "cations": {"Ca": {"anions_around": 5.75, "median_bond_angstrom": 2.338}, "Y": {"anions_around": 5.972, "median_bond_angstrom": 2.269}}, "largest_force_left_ev_angstrom": 0.033, "structure_from_learned_potential": {"lattice_angstrom": [[11.537, 0.0, 0.0], [0.0, 11.537, 0.0], [0.0, 0.0, 11.537]], "sites_fractional": [["O", 0.4861, 0.587, 0.3328], ["O", 0.9037, 0.7358, 0.1555], ["O", 0.6147, 0.3052, 0.0884], ["O", 0.7138, 0.2264, 0.5785], ["Y", 0.1825, 0.6342, 0.9108], ["Y", 0.6114, 0.3326, 0.4651], ["O", 0.3451, 0.5676, 0.8218], ["Y", 0.4684, 0.2035, 0.0108], ["Y", 0.1025, 0.1466, 0.6442], ["O", 0.1071, 0.4904, 0.0103], ["O", 0.6078, 0.5787, 0.1194], ["Y", 0.0829, 0.6987, 0.5219], ["O", 0.8309, 0.4201, 0.0531], ["O", 0.6942, 0.181, 0.3354], ["O", 0.1996, 0.3096, 0.633], ["Ca", 0.6317, 0.8631, 0.7991], ["Y", 0.8579, 0.2854, 0.6849], ["O", 0.453, 0.1002, 0.4277], ["Y", 0.934, 0.8432, 0.0036], ["Y", 0.0765, 0.6408, 0.2112], ["O", 0.9995, 0.2164, 0.8114], ["O", 0.3853, 0.3137, 0.1385], ["Y", 0.3516, 0.1578, 0.2768], ["O", 0.538, 0.0495, 0.9041], ["Y", 0.3642, 0.9816, 0.8169], ["Y", 0.9767, 0.3575, 0.9521], ["Y", 0.6766, 0.4093, 0.9407], ["O", 0.6772, 0.4995, 0.5472], ["Ca", 0.7962, 0.5704, 0.1769], ["O", 0.4985, 0.3236, 0.6245], ["O", 0.0719, 0.9735, 0.065], ["Y", 0.8531, 0.8377, 0.3135], ["Y", 0.1356, 0.9427, 0.4091], ["Ca", 0.4015, 0.9383, 0.5346], ["Y", 0.261, 0.8988, 0.0923], ["Y", 0.8358, 0.62, 0.7477], ["Y", 0.8185, 0.0832, 0.8963], ["O", 0.8818, 0.1619, 0.0612], ["Y", 0.6035, 0.0117, 0.3494], ["O", 0.1091, 0.2456, 0.0386], ["O", 0.4505, 0.8306, 0.1069], ["Y", 0.6076, 0.6843, 0.5163], ["Y", 0.0432, 0.1288, 0.1919], ["Y", 0.554, 0.7305, 0.2363], ["Y", 0.2139, 0.378, 0.1294], ["O", 0.2438, 0.8128, 0.5387], ["O", 0.7169, 0.0258, 0.7385], ["O", 0.9304, 0.6025, 0.5839], ["O", 0.9531, 0.3632, 0.5351], ["O", 0.1809, 0.2488, 0.2677], ["O", 0.5039, 0.0839, 0.1727], ["O", 0.7312, 0.7673, 0.6586], ["O", 0.4188, 0.3427, 0.3913], ["O", 0.9726, 0.0087, 0.3308], ["O", 0.6833, 0.887, 0.2202], ["Y", 0.5312, 0.4365, 0.2112], ["Y", 0.832, 0.9367, 0.6191], ["O", 0.5291, 0.8344, 0.4155], ["O", 0.3011, 0.0616, 0.9831], ["Y", 0.5881, 0.1798, 0.7331], ["O", 0.2386, 0.9956, 0.2563], ["O", 0.4233, 0.0951, 0.6764], ["O", 0.2526, 0.8172, 0.8525], ["O", 0.9652, 0.9712, 0.8473], ["Y", 0.8353, 0.5153, 0.4428], ["Y", 0.5878, 0.951, 0.0674], ["O", 0.4597, 0.8468, 0.7084], ["O", 0.1847, 0.0268, 0.7599], ["O", 0.1625, 0.7372, 0.0715], ["O", 0.6621, 0.5462, 0.8099], ["O", 0.9248, 0.1129, 0.6006], ["O", 0.2188, 0.5139, 0.2619], ["O", 0.7523, 0.9116, 0.9666], ["O", 0.7015, 0.4196, 0.3059], ["O", 0.0091, 0.8711, 0.585], ["O", 0.5138, 0.3224, 0.8648], ["Y", 0.3395, 0.5169, 0.4208], ["Y", 0.0859, 0.8525, 0.7568], ["O", 0.4399, 0.5944, 0.5829], ["O", 0.7463, 0.6818, 0.3702], ["O", 0.7672, 0.9647, 0.4469], ["O", 0.1387, 0.6521, 0.7124], ["Y", 0.4939, 0.4777, 0.7368], ["O", 0.9351, 0.2499, 0.2946], ["Y", 0.8552, 0.1427, 0.4277], ["Y", 0.1114, 0.0947, 0.924], ["Y", 0.3547, 0.2231, 0.5536], ["Ca", 0.0713, 0.3788, 0.3713], ["O", 0.9641, 0.7245, 0.8607], ["O", 0.9544, 0.5182, 0.293], ["O", 0.0519, 0.7705, 0.3496], ["O", 0.9305, 0.4496, 0.7827], ["Y", 0.0826, 0.4607, 0.6525], ["O", 0.1638, 0.5271, 0.4959], ["O", 0.7465, 0.2583, 0.8403], ["Y", 0.3299, 0.709, 0.6899], ["Y", 0.7795, 0.2753, 0.185], ["O", 0.2137, 0.0887, 0.5017]]}, "structure_after_r2scan": {"lattice_angstrom": [[11.481, -0.124, -0.221], [-0.124, 11.288, -0.367], [-0.221, -0.367, 11.782]], "sites_fractional": [["O", 0.488, 0.5923, 0.3325], ["O", 0.906, 0.7351, 0.1495], ["O", 0.6153, 0.3077, 0.0879], ["O", 0.711, 0.2213, 0.5856], ["Y", 0.2154, 0.6369, 0.917], ["Y", 0.6126, 0.3237, 0.4682], ["O", 0.3623, 0.5802, 0.8151], ["Y", 0.4663, 0.2085, 0.006], ["Y", 0.1094, 0.1391, 0.6474], ["O", 0.1225, 0.4933, 0.0064], ["O", 0.6084, 0.5711, 0.1191], ["Y", 0.0772, 0.7011, 0.5144], ["O", 0.8371, 0.4155, 0.0602], ["O", 0.7025, 0.1823, 0.3429], ["O", 0.1991, 0.3096, 0.6251], ["Ca", 0.6223, 0.8525, 0.7889], ["Y", 0.8623, 0.2796, 0.6899], ["O", 0.4586, 0.1069, 0.428], ["Y", 0.9118, 0.8498, 0.0045], ["Y", 0.0775, 0.6424, 0.2029], ["O", 0.0248, 0.2343, 0.8056], ["O", 0.3818, 0.3185, 0.138], ["Y", 0.3602, 0.1643, 0.2722], ["O", 0.5413, 0.0529, 0.9078], ["Y", 0.3592, 0.9889, 0.817], ["Y", 0.9765, 0.3777, 0.9422], ["Y", 0.674, 0.4216, 0.9537], ["O", 0.685, 0.5018, 0.5493], ["Ca", 0.798, 0.5692, 0.1881], ["O", 0.5041, 0.3246, 0.6233], ["O", 0.0739, 0.9703, 0.0559], ["Y", 0.8565, 0.8392, 0.3135], ["Y", 0.1524, 0.9386, 0.3903], ["Ca", 0.4035, 0.9402, 0.5351], ["Y", 0.266, 0.9031, 0.0787], ["Y", 0.8266, 0.618, 0.7339], ["Y", 0.7926, 0.0781, 0.9029], ["O", 0.8408, 0.1059, 0.087], ["Y", 0.6071, 0.0119, 0.3524], ["O", 0.0701, 0.2479, 0.0478], ["O", 0.4537, 0.8326, 0.1008], ["Y", 0.6088, 0.6805, 0.499], ["Y", 0.0362, 0.1201, 0.1912], ["Y", 0.5487, 0.7332, 0.228], ["Y", 0.2061, 0.3717, 0.1314], ["O", 0.2478, 0.8028, 0.5224], ["O", 0.705, 0.0224, 0.7349], ["O", 0.9383, 0.5942, 0.5828], ["O", 0.9464, 0.3483, 0.5277], ["O", 0.1823, 0.2452, 0.2647], ["O", 0.507, 0.0918, 0.1726], ["O", 0.7226, 0.7645, 0.6473], ["O", 0.4211, 0.3451, 0.3888], ["O", 0.9826, 0.0098, 0.334], ["O", 0.6827, 0.8828, 0.2189], ["Y", 0.5332, 0.4339, 0.2166], ["Y", 0.8275, 0.9381, 0.619], ["O", 0.5307, 0.8383, 0.4104], ["O", 0.2987, 0.0843, 0.9802], ["Y", 0.5873, 0.1857, 0.7321], ["O", 0.2469, 0.9965, 0.2491], ["O", 0.4155, 0.1017, 0.6799], ["O", 0.2513, 0.828, 0.8775], ["O", 0.9477, 0.982, 0.8535], ["Y", 0.8375, 0.5058, 0.4406], ["Y", 0.5931, 0.9541, 0.0689], ["O", 0.4439, 0.8511, 0.7067], ["O", 0.1764, 0.0193, 0.7651], ["O", 0.1914, 0.7285, 0.0869], ["O", 0.6685, 0.5499, 0.8174], ["O", 0.9283, 0.1098, 0.6043], ["O", 0.2106, 0.5121, 0.2662], ["O", 0.7323, 0.8946, 0.9534], ["O", 0.7007, 0.416, 0.3099], ["O", 0.0002, 0.8568, 0.6049], ["O", 0.5174, 0.3286, 0.8637], ["Y", 0.3401, 0.5211, 0.4173], ["Y", 0.0721, 0.8434, 0.7747], ["O", 0.4456, 0.5941, 0.5788], ["O", 0.7537, 0.6802, 0.368], ["O", 0.7744, 0.9665, 0.4446], ["O", 0.1415, 0.6549, 0.7262], ["Y", 0.5047, 0.4851, 0.734], ["O", 0.9363, 0.2505, 0.2919], ["Y", 0.8687, 0.1501, 0.4312], ["Y", 0.1045, 0.1009, 0.9237], ["Y", 0.3527, 0.2254, 0.5519], ["Ca", 0.0756, 0.381, 0.371], ["O", 0.9409, 0.731, 0.8588], ["O", 0.9596, 0.5246, 0.3016], ["O", 0.0491, 0.7709, 0.3482], ["O", 0.9302, 0.4559, 0.7751], ["Y", 0.0805, 0.4633, 0.6504], ["O", 0.1745, 0.531, 0.5077], ["O", 0.7583, 0.2633, 0.8477], ["Y", 0.3243, 0.7029, 0.6753], ["Y", 0.7764, 0.2646, 0.1871], ["O", 0.2213, 0.0757, 0.5087]]}, "run_times": ["r²SCAN and HSE06 on the channel's crystal in our DFT code (4 atoms): 11 s on 16 vCPUs (Intel Xeon).", "melt, quench and vibrations of the glass with PET-MAD, 6 runs (98 atoms): 1,443 to 2,080 s each on 4 vCPUs (AMD EPYC).", "r²SCAN relaxation of the glass in our DFT code, 6 runs (98 atoms): 178 to 761 s each on 16 vCPUs (Intel Xeon).", "levels of the glass in our DFT code, once with HSE06 and twice with dielectric-dependent PBE0, 6 runs (98 atoms): 370 to 592 s each on 16 vCPUs (Intel Xeon).", "melt and quench of the insulator on the channel with PET-MAD, 10 runs (280 atoms): 638 to 1,789 s each on 16 vCPUs (AMD EPYC, Intel Xeon).", "r²SCAN relaxation of the stack in our DFT code, 10 runs (370 atoms): 399 to 943 s each on 16 vCPUs (Intel Xeon)."]}